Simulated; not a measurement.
{"formula": "C16H14", "space_group": "C2/c", "property": "spin–orbit splittings at the band edges", "method": {"name": "r²SCAN with spin–orbit coupling", "program": "dft", "known_error": "In our tests on 11 semiconductors with no atom heavier than tellurium, r²SCAN's split-off energies were typically 5% under the measured ones (in Carrier and Wei, arXiv:cond-mat/0403409), while its gaps are usually too narrow, and its spin splittings have had only one test against measurement (Sakano et al., arXiv:1205.3005)."}, "notes": ["The bands, and so the gap, were made self-consistent with spin–orbit coupling, with no atom moved.", "The crystal has an inversion, which with time reversal keeps every level twofold, so no band's spins are split.", "Coordinates of k are in the reciprocal axes of the conventional cell.", "The remaining notes are on the crystal's structure and ground state.", "In a crystal of molecules, the gap in r²SCAN+rVV10 was typically 35 to 45% narrower than by G₀W₀ in our tests."], "structure": {"cell": {"a": 15.973, "b": 6.044, "c": 10.013, "beta": 100.13}, "sites": [["C", "8f", 0.0528, 0.2342, 0.0961], ["C", "8f", 0.0697, 0.2949, 0.9511], ["C", "8f", 0.1159, 0.0343, 0.1021], ["C", "8f", 0.1282, 0.3876, 0.1606], ["C", "8f", 0.1322, 0.0943, 0.9569], ["C", "8f", 0.145, 0.4487, 0.0156], ["C", "8f", 0.1912, 0.1879, 0.1669], ["C", "8f", 0.2084, 0.2475, 0.0208], ["H", "8f", 0.0095, 0.2294, 0.3741], ["H", "8f", 0.0208, 0.3383, 0.865], ["H", "8f", 0.1043, 0.1318, 0.6368], ["H", "8f", 0.1261, 0.5046, 0.2426], ["H", "8f", 0.1345, 0.0228, 0.3749], ["H", "8f", 0.1575, 0.3853, 0.4812], ["H", "8f", 0.2403, 0.1467, 0.2532]], "relaxed_in": "r²SCAN+rVV10", "starting_structure": "a measured one from the Crystallography Open Database"}, "values": {"r²SCAN_gap_without_the_coupling_eV": 5.15, "r²SCAN_gap_with_the_coupling_eV": 5.15, "valence_top_at": "zone-boundary point k = (0.5, 0.5, −0.5)", "conduction_bottom_at": "near k = (0.48, 0, −0.47)", "valence_spin_splitting_meV": 0, "valence_spin_splitting_coefficient_α_eV_Å": 0, "conduction_spin_splitting_meV": 0, "conduction_spin_splitting_coefficient_α_eV_Å": 0}, "ground_state": {"method": "r²SCAN+rVV10", "program": "dft", "energy_above_hull_meV_per_atom": 510, "magnetic_order": "none"}, "notes_on_the_results": {"notes": ["Without the coupling, neither edge is a threefold level that lies clear of the other bands, so no split-off energy is given.", "The remaining notes are on the crystal's structure and ground state.", "Its volume ends 7% smaller than in the measured structure from which it began. The calculation leaves out thermal and zero-point expansion."]}, "run_times": {"this_property": ["r²SCAN single point, 2 runs (60 atoms): 8 s (24 k-points) and 13 s (72 k-points) on 16 vCPUs (Intel Xeon).", "r²SCAN single point with band energies, 3 runs (60 atoms, 24 k-points): from 9 s (bands at 53 k-points) to 32 s (bands at 56 k-points) on 16 vCPUs, summing to 54 s.", "r²SCAN+SOC single point with band energies (60 atoms, 24 k-points, with a search for the band edges over many further k-points): 31 s on 16 vCPUs (Intel Xeon).", "Together these used 28 vCPU-minutes."]}}